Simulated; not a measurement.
{"formula": "KNdTe2", "space_group": "R-3m", "property": "Seebeck coefficient against doping and temperature", "of": {"carriers": "electrons"}, "method": {"name": "Boltzmann equation at a constant relaxation time, on r²SCAN's bands with spin–orbit coupling and without rVV10", "program": "VASP 6.6.1 and BoltzTraP2 26.3.1", "known_error": "In our only tests with gaps over 1 eV in r²SCAN, on three oxides and TiCoSb, whose gaps reach 2.2 eV, it fell short of all 14 measured coefficients, typically by a third. Our checks add no k-points between the lines that a note describes, so a value can occasionally be off by several times what they show, above all where many bands cross near an edge, as in a supercell."}, "notes": ["The bands are VASP's, with its own PAW files, since our DFT code can't give spin–orbit coupling with the PAW files that we made to hold 4f in the core. So their gap without the coupling can differ from the ground state's.", "Each mass is that of one parabolic band with as many electrons and the same conductivity or Seebeck coefficient.", "The values without an axis are for grains of all orientations side by side.", "While one sign of carrier conducts, the coefficient depends on how the relaxation time changes with energy, and not on its length. The second set of values has scattering in proportion to the density of states, which in doped crystals missed measurements by more, nearly always falling short, and sometimes had the wrong sign.", "The highest power factor is sought among the dopings of 10¹⁷ to 10²¹ per cm³ that give the coefficient the carriers' own sign, and leave the Fermi level within 0.5 eV of the gap.", "Doping only moves the Fermi level in the static crystal's bands, which is crude at 10²¹ per cm³. Phonon drag and polarons are left out, and whether the crystal can be so doped or so heated isn't calculated.", "The remaining notes are on the crystal's structure and ground state.", "Nd is calculated as trivalent, with its 4f electrons held in the core, so their moment and levels are left out. Its PAW file is pslibrary's, regenerated with an added f projector that was set by agreement with VASP.", "The gap in r²SCAN+rVV10 is typically 20 to 30% too narrow, by our tests.", "With spin–orbit coupling a gap in r²SCAN+rVV10 is usually too narrow, so it needn't be nearer the real one than the gap without.", "The ground state's values with spin–orbit coupling are our DFT code's without it, plus the changes that VASP finds in r²SCAN, since our DFT code can't add it with our PAW files that hold 4f electrons in the core."], "caution": "The crystal's structure or ground state is in some doubt; see the notes after the results.", "values": {"net_doping_per_cm3": [1e+18, 1e+19, 1e+20, 1e+21], "seebeck_coefficient_microvolt_per_K": {"300 K": [-526, -330, -149, -43], "600 K": [-620, -422, -231, -83], "900 K": [-674, -478, -284, -116]}, "seebeck_coefficient_with_scattering_by_density_of_states_microvolt_per_K": {"300 K": [-478, -282, -109, -17], "600 K": [-566, -368, -179, -41], "900 K": [-610, -420, -227, -68]}, "seebeck_coefficient_by_axis_microvolt_per_K": {"a": {"300 K": [-527, -331, -150, -46], "600 K": [-623, -426, -234, -89], "900 K": [-679, -484, -290, -124]}, "c": {"300 K": [-523, -326, -145, -30], "600 K": [-609, -411, -218, -56], "900 K": [-653, -456, -260, -79]}}, "conductivity_over_relaxation_time_1e18_per_ohm_m_s": {"300 K": [0.058, 0.58, 5.6, 48], "600 K": [0.054, 0.54, 5.3, 46], "900 K": [0.051, 0.5, 5.0, 44]}, "conductivity_over_relaxation_time_by_axis_1e18_per_ohm_m_s": {"a": {"300 K": [0.067, 0.67, 6.6, 58], "600 K": [0.064, 0.64, 6.3, 57], "900 K": [0.061, 0.61, 6.0, 56]}, "c": {"300 K": [0.039, 0.39, 3.7, 26], "600 K": [0.035, 0.34, 3.3, 24], "900 K": [0.03, 0.3, 2.9, 21]}}, "undoped_seebeck_coefficient_microvolt_per_K": {"600 K": -54, "900 K": -119}, "undoped_seebeck_coefficient_with_scattering_by_density_of_states_microvolt_per_K": {"600 K": 628, "900 K": 339}, "undoped_seebeck_coefficient_by_axis_microvolt_per_K": {"a": {"600 K": 46, "900 K": -62}, "c": {"600 K": -656, "900 K": -455}}, "undoped_conductivity_over_relaxation_time_1e18_per_ohm_m_s": {"600 K": 3.7e-05, "900 K": 0.0037}, "undoped_conductivity_over_relaxation_time_by_axis_1e18_per_ohm_m_s": {"a": {"600 K": 4.8e-05, "900 K": 0.0048}, "c": {"600 K": 1.6e-05, "900 K": 0.0016}}, "undoped_carriers_of_each_sign_per_cm3": {"600 K": 340000000000000.0, "900 K": 4e+16}, "fermi_level_above_the_conduction_band_bottom_eV": {"300 K": [-0.09, -0.03, 0.05, 0.25], "600 K": [-0.24, -0.12, 0.01, 0.24], "900 K": [-0.42, -0.24, -0.05, 0.22]}, "conductivity_mass_in_electron_masses": {"300 K": [0.49, 0.49, 0.5, 0.59], "600 K": [0.52, 0.52, 0.53, 0.61], "900 K": [0.56, 0.56, 0.57, 0.64]}, "seebeck_mass_in_electron_masses": {"300 K": [1.3, 1.3, 1.3, 1.4], "600 K": [1.3, 1.3, 1.3, 1.5], "900 K": [1.4, 1.4, 1.4, 1.4]}, "highest_power_factor_over_relaxation_time_1e10_W_per_m_K2_s": {"300 K": 13, "600 K": 35, "900 K": 62}, "doping_at_that_power_factor_per_cm3": {"300 K": 1e+20, "600 K": 4e+20, "900 K": 7e+20}, "seebeck_coefficient_at_that_power_factor_microvolt_per_K": {"300 K": -132, "600 K": -132, "900 K": -143}, "gap_of_these_bands_eV": 1.24}, "structure": {"cell": {"a": 4.583, "c": 24.335}, "sites": [["K", "3a", 0, 0, 0], ["Nd", "3b", 0, 0, 0.5], ["Te", "6c", 0, 0, 0.2395]], "relaxed_in": "r²SCAN+rVV10", "starting_structure": "a measured one from the Crystallography Open Database"}, "ground_state": {"method": "r²SCAN+rVV10", "program": "our DFT code", "energy_above_hull_meV_per_atom": 0, "magnetic_order_without_4f_moments": "none"}, "notes_on_the_results": {"notes": ["The bands have a gap of 1.24 eV, against a gap of 1.54 eV without spin–orbit coupling. The 4f electrons of Nd are held in the core. That leaves out their moments, which would scatter the carriers, and their levels, which may lie in the gap and trap them.", "Within 0.3 eV of their bottom, the conduction bands have minima at the zone-boundary point k = (0, 0.5, 1) (3 valleys). Here k is in the reciprocal axes of the conventional cell. Valleys with a barrier of under 15 meV between them count as one. Where two bands cross, the interpolation can make the crossing look like a valley.", "The sums count the calculated bands' states within 1.2 eV of the band edges, with BoltzTraP2's limit on the Fermi function's argument (fd._FD_XMAX) set to 60. For the second set, our script finds the mean squared velocity at each energy in bins of 0.005 meV, on up to eight randomly shifted k-meshes.", "BoltzTraP2 interpolated the bands from 401 k-points that symmetry leaves distinct, and misses further points near the edges by about 1 meV. The crystal's lattice planes lie up to 8.1 Å apart, so each k-point near a band edge was put on a line of 16 across the zone, at right angles to those planes. As a check, the sums were repeated with lines of half as many, and with a Fourier series that is smoother from one line to the next, each time with other random shifts. That changes the given tables of Seebeck coefficients and conductivities by 2% or less, with a coefficient's size taken as at least 86 μV/K and at most 500.", "The undoped values hang on the gap, and the coefficient above all on the assumption that electrons and holes have the same relaxation time. At 600 and 900 K the two sets disagree even in its sign, so the bands alone don't settle it. At 600 and 900 K they hold only for a perfect crystal, since a real one's defects can outnumber so few carriers. At 300 K so few carriers cross the gap that they aren't given.", "The remaining notes are on the crystal's structure and ground state.", "The ground state's band edges weren't searched for again with spin–orbit coupling, so its gap with that may be too wide."]}, "run_times": {"this_property": ["VASP, r²SCAN single point, 2 runs (4 atoms): 17 s (32 k-points, light settings) and 51 s (196 k-points) on 4 vCPUs (AMD EPYC).", "VASP, r²SCAN single point with band energies (4 atoms, 64 k-points, bands at 63 k-points): 85 s on 4 vCPUs (AMD EPYC).", "VASP, r²SCAN+SOC single point with band energies, 4 runs (4 atoms, 64 k-points): from 2.6 min (bands at 35 k-points) to 13 min (bands at 231 k-points) on 16 vCPUs, summing to 26 min.", "BoltzTraP2, band interpolation and Boltzmann transport, 3 runs (4 atoms, 6 bands): from 18 s (301 irreducible k-points) to 19 s (401 irreducible k-points) on 4 vCPUs (Intel Xeon), summing to 55 s.", "BoltzTraP2, band interpolation and search for valleys (4 atoms, 6 bands, 176 irreducible k-points): 4 s on 4 vCPUs (AMD EPYC).", "Together these used 7.1 vCPU-hours."]}}